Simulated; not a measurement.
{"material": "HfO2 with Mg on 6.25% of the cation sites and Nb on 12.5% of the cation sites, stress-free", "series": ["Fluorite oxides with 2 Mg on cation sites and 4 Nb on cation sites, in a cell of 32 formula units, stress-free: the host changes", "HfO2 with n Mg on cation sites and 2n Nb on cation sites, in a cell of 32 formula units, stress-free: the number n changes", "HfO2 with 2 X on cation sites and 4 Nb on cation sites, in a cell of 32 formula units, stress-free: the element X changes"], "method": "Plane-wave PAW DFT in our DFT code, with static nuclei, in a neutral periodic cell of 32 formula units, Hf26Nb4Mg2O64. Structures were searched with the learned potential PET-MAD, which also proposed the steps, and relaxed on r²SCAN+rVV10's forces at the k-point (¼, ¼, ¼). Values in r²SCAN, PBEsol and LDA are each relaxed again in that functional, on its own lattice, and HSE06's are single points on the r²SCAN+rVV10 structures. Energies, gaps and charges are taken on four k-points that include Γ, after a search for lower electronic states, which also tries spin in the main method, and in the others if the gap is narrow. A gap is between the last filled and the first empty level there, a defect's included. The smooth cutoff is centred at 570 eV, or 510 eV in HSE06. The cell's edges are free and its angles held. The polar phase's long axis is a, its polar and spacer layers alternate along b, and its polar axis is c. Space groups are those of the pure oxides. The starting state was tested for a plateau by relaxing its atoms further, towards 0.001 eV/Å, and then its cell if they moved, and any fall of over 0.5 meV per formula unit was kept. The reversed states and any minimum on a route weren't tested so. The cations are in one fixed quasi-random arrangement. Coordinations are Hoppe's effective ones, with their weighted bond lengths. The dopants' and vacancies' sites aren't searched again in the reversed state, so it can differ in energy. Uniform reversal is a climbing elastic band on which the rows of anions along c are held in step, as is the ions' net shift along a and b. The atoms are otherwise free. A barrier is its top over the starting state. That top wasn't tested for a second unstable direction, so a lower way may lie beside it. The polarisation is half the charge that a reversal moves along c, by Berry phases. Those phases, and the images' and the reversed state's energies, are at (¼, ¼, ¼). The steepest slope is the field along c at which the band's own path would run downhill throughout. Nothing is relaxed in a field, so it only estimates the intrinsic coercive field. Real films switch by nuclei and moving walls, at lower fields. The free path holds no atoms, and its barrier depends on the cell's size. It was searched with PET-MAD, on which its way between the saddles rests. The other methods have only the saddle that is highest in the main one.", "known_errors": ["The checks against measurements give mean differences, for r²SCAN+rVV10 unless another method is named. Our marks were set beforehand. A value's is in brackets, and changes between compositions or stresses have to be within 50% of their size, with 80% going the right way.", "The polarisation by the tetragonal route, against spontaneous ones inferred from Y-doped HfO2 films: 12% off on 3 values (mark 20%). This met our marks.", "That polarisation, against √3 times the remanent one of (111) HfO2 films with Ce, Y or Zr: 2.1 times as large on 5 values (mark 20%); the changes are 46% off; 2 of 2 go the right way. This missed our marks. A remanent value counts only the part of a film that is polar and switches.", "The steepest slope of a uniform reversal's energy against its polarisation, on the route where it's least, against the coercive fields along c of (111) HfO2 films with Ce, Y or Zr: 7.7 times as large on 5 values (mark 50%). This missed our marks. Films switch by nuclei and moving walls.", "Barriers have no measured values. Other dopants weren't checked, nor the effects of vacancies or strain.", "VASP's r²SCAN+rVV10 differs by 4% on 22 barriers (of 74 meV per formula unit on average).", "In undoped crystals, on 24 barriers (of 106 meV per formula unit on average), the differences from the RPA are 5% for r²SCAN+rVV10, 7% for r²SCAN, 5% for PBEsol, 9% for LDA and 12% for HSE06.", "The free path is searched twice, the second time harder, and the lower sound one is kept. ", "Our DFT code warns that the Berry phases' mesh is coarse, but 2×2×4 k-points changed 15 polarisations by 0.3% at most.", "Another quasi-random arrangement of the dopants changed 48 uniform barriers by 11% on average, and 37 meV per formula unit at most."], "starting_state": {"r²SCAN+rVV10": {"a_b_c_A": [5.22, 4.99, 5.028], "volume_per_cation_site_A3": 32.75, "by_element": {"Nb": {"coordination": 6.4, "bond_A": 2.038, "bader_charge_e": 2.88}, "Hf": {"coordination": 6.7, "bond_A": 2.125, "bader_charge_e": 2.73}, "Mg": {"coordination": 6.2, "bond_A": 2.144, "bader_charge_e": 1.77}, "O": {"coordination": 3.3, "bond_A": 2.112, "bader_charge_e": -1.34}}, "mean_anion_shifts_from_fluorite_A": {"tetragonal_along_a": 0.356, "polar_along_c": 0.278, "antipolar_along_c": 0.291}}, "gap_eV": {"r²SCAN+rVV10": 3.23, "HSE06": 4.3}}, "uniform_reversal": {"by the tetragonal structure": {"motion": "The threefold oxygens go back through their fluorite sites, and the same layers end polar.", "barrier_meV_per_formula_unit": {"r²SCAN+rVV10": 62.6, "r²SCAN": 57.3, "PBEsol": 60.0, "LDA": 63.5, "HSE06": 53.0}, "polarisation_uC_per_cm2": {"r²SCAN+rVV10": 53.3, "r²SCAN": 50.6, "PBEsol": 53.7, "LDA": 56.5}, "steepest_slope_as_a_field_there_and_back_MV_per_cm": {"r²SCAN+rVV10": [12.5, 14.0], "r²SCAN": [10.5, 12.0], "PBEsol": [12.1, 13.5], "LDA": [14.0, 15.4]}, "reversed_state's_energy_meV_per_formula_unit": {"r²SCAN+rVV10": -8.4, "r²SCAN": -8.8, "PBEsol": -7.9, "LDA": -7.4}, "r²SCAN+rVV10": {"tetragonal_minimum": "a distorted one, in which only 42% of the Hf and Zr that could have eight bonds keep them", "anions'_mean_travel_against_the_cations_A": 0.555, "effective_charge_of_an_anion_over_that_travel_e": -1.96, "images": {"charge_switched_uC_per_cm2": [0.0, 8.4, 17.8, 28.4, 40.7, 49.3, 54.5, 58.6, 65.4, 77.9, 88.3, 97.8, 106.7], "energy_meV_per_formula_unit": [0.0, 11.0, 33.9, 55.9, 62.6, 57.7, 51.2, 56.7, 62.2, 52.8, 28.7, 2.9, -8.4], "largest_force_left_eV_per_A": 0.05}}, "top": {"r²SCAN+rVV10": {"a_b_c_A": [5.22, 5.03, 5.036], "volume_per_cation_site_A3": 33.06, "by_element": {"Nb": {"coordination": 5.2, "bond_A": 1.979, "bader_charge_e": 2.87}, "Hf": {"coordination": 6.3, "bond_A": 2.116, "bader_charge_e": 2.73}, "Mg": {"coordination": 5.6, "bond_A": 2.101, "bader_charge_e": 1.77}, "O": {"coordination": 3.1, "bond_A": 2.097, "bader_charge_e": -1.34}}, "mean_anion_shifts_from_fluorite_A": {"tetragonal_along_a": 0.33, "polar_along_c": 0.065, "antipolar_along_c": 0.111}}, "gap_eV": {"r²SCAN+rVV10": 3.39, "HSE06": 4.48}}}, "with the layers changing roles": {"motion": "The spacer layers turn polar as the polar ones turn into spacers. Halfway is the Pbcn structure, or the tetragonal one where the antipolar shift vanishes.", "barrier_meV_per_formula_unit": {"r²SCAN+rVV10": 64.6, "r²SCAN": 39.0, "PBEsol": 64.1, "HSE06": 26.5}, "HSE06_along_the_band": {"about": "The r²SCAN+rVV10 top is image 4, where the start is 0. HSE06 was run on each inner image whose r²SCAN+rVV10 energy over the start is positive and exceeds 80% of HSE06's at that top, and its highest counts as its top. Its own path wasn't relaxed.", "energy_by_image_meV_per_formula_unit": {"2": 18.5, "3": 26.5, "4": 21.6, "5": 1.5, "6": -17.1, "7": -4.2, "8": 17.8, "9": 24.3, "10": 19.8}}, "another_way": "In r²SCAN+rVV10 this band keeps an antipolar shift halfway, as the Pbcn structure does. A second band to the same state, begun by the tetragonal structure, didn't settle on a saddle. Its highest image lies at 67.5 meV per formula unit.", "polarisation_uC_per_cm2": {"r²SCAN+rVV10": 53.7, "r²SCAN": 51.1, "PBEsol": 54.0, "LDA": 56.7}, "steepest_slope_as_a_field_there_and_back_MV_per_cm": {"r²SCAN+rVV10": [10.5, 12.2], "r²SCAN": [12.2, 20.3], "PBEsol": [10.0, 13.1]}, "reversed_state's_energy_meV_per_formula_unit": {"r²SCAN+rVV10": 2.2, "r²SCAN": 1.9, "PBEsol": 2.4, "LDA": 2.2}, "no_field": "In LDA the band takes another way, or is too irregular for one.", "antipolar_shift_near_halfway_A": {"r²SCAN+rVV10": 0.4, "r²SCAN": 0.4, "PBEsol": 0.39, "LDA": 0.2}, "r²SCAN+rVV10": {"anions'_mean_travel_against_the_cations_A": 0.555, "effective_charge_of_an_anion_over_that_travel_e": -1.98, "images": {"charge_switched_uC_per_cm2": [0.0, 10.3, 22.6, 34.4, 45.1, 51.7, 54.7, 59.7, 68.1, 75.6, 85.6, 96.9, 107.4], "energy_meV_per_formula_unit": [0.0, 11.6, 37.1, 57.5, 64.7, 57.5, 49.0, 54.0, 61.7, 57.2, 40.1, 14.5, 2.2], "largest_force_left_eV_per_A": 0.06}}, "top": {"r²SCAN+rVV10": {"a_b_c_A": [5.494, 4.961, 5.1], "volume_per_cation_site_A3": 34.75, "by_element": {"Nb": {"coordination": 5.4, "bond_A": 1.981, "bader_charge_e": 2.89}, "Hf": {"coordination": 5.8, "bond_A": 2.082, "bader_charge_e": 2.73}, "Mg": {"coordination": 5.9, "bond_A": 2.108, "bader_charge_e": 1.77}, "O": {"coordination": 2.8, "bond_A": 2.068, "bader_charge_e": -1.35}}, "mean_anion_shifts_from_fluorite_A": {"tetragonal_along_a": 0.486, "polar_along_c": 0.053, "antipolar_along_c": 0.314}}, "gap_eV": {"r²SCAN+rVV10": 3.75, "HSE06": 4.85}}}, "across the cation planes": {"motion": "The threefold oxygens go on through a plane of cations, by the Pbcm structure. That moves charge the opposite way to the other two routes.", "barrier_meV_per_formula_unit": {"r²SCAN+rVV10": 158.7, "r²SCAN": 171.2, "PBEsol": 160.1, "LDA": 157.4, "HSE06": 186.2}, "polarisation_uC_per_cm2": {"r²SCAN+rVV10": 69.5, "r²SCAN": 71.5, "PBEsol": 69.3, "LDA": 68.7}, "steepest_slope_as_a_field_there_and_back_MV_per_cm": {"r²SCAN+rVV10": [16.6, 17.7], "r²SCAN": [17.4, 18.9], "PBEsol": [17.0, 18.2], "LDA": [17.2, 17.9]}, "reversed_state's_energy_meV_per_formula_unit": {"r²SCAN+rVV10": 4.8, "r²SCAN": 4.6, "PBEsol": 4.5, "LDA": 4.5}, "r²SCAN+rVV10": {"anions'_mean_travel_against_the_cations_A": 0.702, "effective_charge_of_an_anion_over_that_travel_e": -2.02, "images": {"charge_switched_uC_per_cm2": [0.0, 8.7, 20.2, 34.7, 51.7, 70.2, 88.9, 105.1, 119.3, 130.3, 139.0], "energy_meV_per_formula_unit": [0.0, 9.9, 42.7, 91.5, 139.0, 158.6, 140.3, 95.9, 45.2, 14.2, 4.8], "largest_force_left_eV_per_A": 0.06}}, "top": {"r²SCAN+rVV10": {"a_b_c_A": [5.241, 4.934, 4.953], "volume_per_cation_site_A3": 32.02, "by_element": {"Nb": {"coordination": 5.6, "bond_A": 1.996, "bader_charge_e": 2.86}, "Hf": {"coordination": 6.2, "bond_A": 2.115, "bader_charge_e": 2.72}, "Mg": {"coordination": 5.8, "bond_A": 2.124, "bader_charge_e": 1.77}, "O": {"coordination": 3.0, "bond_A": 2.086, "bader_charge_e": -1.34}}, "mean_anion_shifts_from_fluorite_A": {"tetragonal_along_a": 0.359, "polar_along_c": 0.629, "antipolar_along_c": 0.632}}, "gap_eV": {"r²SCAN+rVV10": 2.99, "HSE06": 4.03}}}}, "easiest_uniform_route": {"r²SCAN+rVV10": "by the tetragonal structure or with the layers changing roles (within 2 meV)", "r²SCAN": "with the layers changing roles", "PBEsol": "by the tetragonal structure", "HSE06": "with the layers changing roles"}, "lowest_free_path_found": {"search": "PET-MAD relaxed 14 paths, towards 3 reversed states. The one that was kept, by its r²SCAN+rVV10 top, began as the route by the tetragonal structure, taken as a moving front. It has 1 high summit in PET-MAD, of which r²SCAN+rVV10 refined 1.", "barrier_meV_per_formula_unit": {"r²SCAN+rVV10": 56.3, "PBEsol": 53.3, "LDA": 51.4}, "r²SCAN+rVV10": {"barrier_eV_per_cell": 1.8, "barrier_over_the_lowest_uniform_one": 0.9, "rows_of_oxygen_at_the_top": {"under a fifth of the way": 0, "on their way": 8, "over four fifths of the way": 0}}, "top": {"r²SCAN+rVV10": {"a_b_c_A": [5.195, 5.027, 5.032], "volume_per_cation_site_A3": 32.86, "by_element": {"Nb": {"coordination": 5.4, "bond_A": 1.986, "bader_charge_e": 2.87}, "Hf": {"coordination": 6.4, "bond_A": 2.125, "bader_charge_e": 2.73}, "Mg": {"coordination": 5.5, "bond_A": 2.09, "bader_charge_e": 1.77}, "O": {"coordination": 3.1, "bond_A": 2.103, "bader_charge_e": -1.35}}, "mean_anion_shifts_from_fluorite_A": {"tetragonal_along_a": 0.31, "polar_along_c": 0.049, "antipolar_along_c": 0.064}}, "gap_eV": {"r²SCAN+rVV10": 3.31, "HSE06": 4.41}}}, "changes": {"from": "HfO2, stress-free", "the barrier to uniform reversal by the tetragonal structure, in meV per formula unit": {"r²SCAN+rVV10": -23.0, "r²SCAN": -27.3, "PBEsol": -19.8, "LDA": -15.4, "HSE06": -27.2, "methods_agree_on_the_sign": "yes"}, "the barrier to uniform reversal with the layers changing roles, in meV per formula unit": {"r²SCAN": -26.5, "HSE06": -25.5, "methods_agree_on_the_sign": "yes among these, but there is no value in LDA"}, "the barrier to uniform reversal across the cation planes, in meV per formula unit": {"r²SCAN+rVV10": -9.0, "r²SCAN": -10.8, "PBEsol": -10.4, "LDA": -8.8, "HSE06": -13.9, "methods_agree_on_the_sign": "yes"}, "the barrier on the lowest free path found, in meV per formula unit": {"r²SCAN+rVV10": -4.6, "PBEsol": -6.7, "LDA": -8.3, "methods_agree_on_the_sign": "yes", "note": "The two paths lead to different reversed states, by different routes, which the methods can rank differently."}, "the polarisation that reverses by the tetragonal structure, in μC/cm²": {"r²SCAN+rVV10": -0.6, "r²SCAN": -1.6, "PBEsol": -0.7, "LDA": -0.4, "methods_agree_on_the_sign": "yes"}, "the polarisation that reverses across the cation planes, in μC/cm²": {"r²SCAN+rVV10": 1.3, "r²SCAN": 2.2, "PBEsol": 1.6, "LDA": 1.3, "methods_agree_on_the_sign": "yes"}}, "r²SCAN+rVV10_structure_at_the_top_by_the_tetragonal_structure": {"cell_A": [[10.44, 0.0, 0.0], [0.0, 10.061, 0.0], [0.0, 0.0, 10.072]], "fractional_positions": {"Nb": "0.0036 0.0065 0.0114; 0.5099 0.4995 0.5105; 0.4867 0.7422 0.7620; 0.7467 0.4920 0.2624", "Hf": "0.0136 0.0005 0.5037; 0.0082 0.2539 0.2619; 0.9850 0.2515 0.7667; 0.0082 0.5025 0.0114; 0.0185 0.5016 0.5036; 0.9989 0.7495 0.2513; 0.9902 0.7530 0.7661; 0.2545 0.0167 0.2582; 0.2477 0.9953 0.7617; 0.2677 0.2677 0.0283; 0.2511 0.2478 0.5100; 0.2390 0.4917 0.7645; 0.2623 0.7554 0.0128; 0.2511 0.7448 0.4992; 0.5049 0.0055 0.0287; 0.5079 0.0092 0.5105; 0.4817 0.2444 0.7637; 0.5019 0.4914 0.0355; 0.4898 0.7413 0.2716; 0.7406 0.9934 0.2747; 0.7375 0.0024 0.7653; 0.7451 0.2485 0.0159; 0.7655 0.2354 0.5085; 0.7430 0.4992 0.7666; 0.7477 0.7524 0.0196; 0.7666 0.7368 0.5152", "Mg": "0.2356 0.5102 0.2583; 0.4952 0.2486 0.2737", "O": "0.1533 0.1321 0.1252; 0.1112 0.1274 0.3773; 0.1516 0.1135 0.6260; 0.0820 0.1003 0.8710; 0.0998 0.3825 0.1418; 0.1612 0.3790 0.3930; 0.0855 0.3709 0.6444; 0.1471 0.3601 0.8931; 0.1418 0.6405 0.1195; 0.1022 0.6330 0.3761; 0.1640 0.6065 0.6159; 0.0853 0.6032 0.8599; 0.0910 0.8947 0.1389; 0.1595 0.8829 0.3842; 0.0879 0.8658 0.6346; 0.1512 0.8629 0.8865; 0.4007 0.1359 0.1429; 0.3588 0.1191 0.3969; 0.3976 0.1027 0.6480; 0.3374 0.1292 0.8888; 0.3561 0.3970 0.1480; 0.4281 0.3635 0.4260; 0.3317 0.3485 0.6610; 0.4022 0.3811 0.8992; 0.4062 0.6460 0.1221; 0.3594 0.6150 0.3861; 0.4128 0.6069 0.6395; 0.3356 0.6363 0.8696; 0.3480 0.8861 0.1403; 0.4080 0.8689 0.4023; 0.3333 0.8425 0.6564; 0.4123 0.8763 0.8926; 0.6612 0.1155 0.1407; 0.6148 0.1373 0.3968; 0.6435 0.1376 0.6486; 0.5886 0.1514 0.9070; 0.6044 0.3785 0.1698; 0.6779 0.4040 0.4205; 0.5788 0.3982 0.6618; 0.6554 0.4046 0.9192; 0.6532 0.6213 0.1540; 0.6040 0.6331 0.4018; 0.6505 0.6423 0.6539; 0.5810 0.6550 0.9045; 0.5937 0.8770 0.1684; 0.6617 0.8881 0.4297; 0.5732 0.8906 0.6793; 0.6659 0.9079 0.9271; 0.9125 0.1303 0.1205; 0.8654 0.1112 0.3779; 0.8979 0.1140 0.6303; 0.8393 0.1297 0.8821; 0.8452 0.3671 0.1649; 0.9153 0.3529 0.4111; 0.8297 0.3540 0.6642; 0.8975 0.3731 0.9063; 0.8946 0.6184 0.1323; 0.8518 0.6075 0.3785; 0.9045 0.6160 0.6304; 0.8372 0.6372 0.8816; 0.8447 0.8674 0.1589; 0.9105 0.8526 0.4084; 0.8315 0.8578 0.6670; 0.9098 0.8744 0.9131"}}, "notes_on_the_results": {"doubts": ["In LDA the band with the layers changing roles settled on another way than in r²SCAN+rVV10, so its top (63.0 meV per formula unit) isn't counted as this route's barrier."]}, "run_times": ["tighter r²SCAN+rVV10 relaxations of the phases in our DFT code, 15 runs (96 atoms): 61 to 369 s each on 8 vCPUs (AMD EPYC 9755).", "one route's r²SCAN+rVV10 relaxations and elastic bands in our DFT code, with starts and steps from PET-MAD, 5 runs (96 atoms): 720 to 1,074 s each on 8 vCPUs (AMD EPYC 9755).", "a search for paths with PET-MAD, and its r²SCAN+rVV10 saddles in our DFT code, 2 runs (96 atoms): 882 to 2,216 s each on 16 vCPUs (AMD EPYC 9755, Intel Xeon 6975P-C).", "r²SCAN+rVV10 single points in our DFT code, with a search for lower electronic states and Bader charges (96 atoms): 2,472 s on 8 vCPUs (AMD EPYC 9755).", "the phases, bands and saddle relaxed again in r²SCAN, in our DFT code, with steps from PET-MAD (96 atoms): 2,364 s on 8 vCPUs (AMD EPYC 9755).", "tighter r²SCAN relaxations of the phases in our DFT code (96 atoms): 309 s on 8 vCPUs (AMD EPYC 9755).", "r²SCAN single points in our DFT code, with a search for lower electronic states (96 atoms): 1,079 s on 8 vCPUs (AMD EPYC 9755).", "the phases, bands and saddle relaxed again in PBEsol, in our DFT code, with steps from PET-MAD (96 atoms): 1,475 s on 8 vCPUs (AMD EPYC 9755).", "tighter PBEsol relaxations of the phases in our DFT code (96 atoms): 251 s on 8 vCPUs (AMD EPYC 9755).", "PBEsol single points in our DFT code, with a search for lower electronic states (96 atoms): 241 s on 8 vCPUs (AMD EPYC 9755).", "the phases, bands and saddle relaxed again in LDA, in our DFT code, with steps from PET-MAD (96 atoms): 3,388 s on 8 vCPUs (AMD EPYC 9755).", "tighter LDA relaxations of the phases in our DFT code (96 atoms): 201 s on 8 vCPUs (AMD EPYC 9755).", "LDA single points in our DFT code, with a search for lower electronic states (96 atoms): 235 s on 8 vCPUs (AMD EPYC 9755).", "HSE06 single points in our DFT code, with a search for lower electronic states, 2 runs (96 atoms): 77 to 90 s each on one H100.", "r²SCAN+rVV10 single points in our DFT code, with a search for lower electronic states and Berry phases (96 atoms): 3,185 s on 8 vCPUs (AMD EPYC 9755).", "r²SCAN single points in our DFT code, with a search for lower electronic states and Berry phases (96 atoms): 2,339 s on 8 vCPUs (AMD EPYC 9755).", "PBEsol single points in our DFT code, with a search for lower electronic states and Berry phases (96 atoms): 633 s on 8 vCPUs (AMD EPYC 9755).", "LDA single points in our DFT code, with a search for lower electronic states and Berry phases (96 atoms): 635 s on 8 vCPUs (AMD EPYC 9755).", "r²SCAN+rVV10 single points in our DFT code, with a search for lower electronic states, 3 runs (96 atoms): 209 to 441 s each on 8 vCPUs (AMD EPYC 9755)."]}